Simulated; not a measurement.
{"formula": "Ta4AlC3", "space_group": "P6_3/mmc", "property": "cell", "units": {"volume": "Å³ per atom", "a": "Å", "c": "Å"}, "notes": ["A calculated cell leaves out zero-point and thermal expansion, unless its method names them.", "The starting structure is a calculated one from the Materials Project, with 16 atoms in the primitive cell.", "Two forms have this group. This is β, with some Ta in trigonal prisms of C, and α is calculated apart.", "A method without structure_from relaxed the crystal itself. Its time sums all of its runs on this crystal, with any search of magnetic orders. A method with structure_from starts from that ground state, whose runs its time leaves out, and so does one with relaxed_again_from, which then relaxes the crystal by its own method. Runs on elements and free atoms, which many crystals share, are mostly left out too. Machines differ, so like runs' times can differ severalfold. K-points are counted before symmetry."], "calculated": {"the local density approximation": [{"method": "LDA", "program": "our DFT code", "values": {"volume": 12.31, "a": 3.058, "c": 24.315}, "vCPU_hours": 0.27, "longest_run": "Our DFT code, LDA relaxation (16 atoms, 288 k-points, 6 steps): 25 s on 16 vCPUs (Intel Xeon)"}], "GGAs": [{"method": "AM05", "program": "VASP 6.6.1", "values": {"volume": 12.5, "a": 3.07, "c": 24.498}}, {"method": "BLYP", "program": "our DFT code", "values": {"volume": 13.26, "a": 3.139, "c": 24.869}, "vCPU_hours": 0.39, "longest_run": "Our DFT code, BLYP relaxation (16 atoms, 512 k-points, 6 steps): 35 s on 16 vCPUs (AMD EPYC)"}, {"method": "PBE", "program": "our DFT code", "values": {"volume": 12.86, "a": 3.103, "c": 24.674}, "vCPU_hours": 0.26, "longest_run": "Our DFT code, PBE relaxation (16 atoms, 512 k-points, 5 steps): 23 s on 16 vCPUs (Intel Xeon)"}, {"method": "PBEsol", "program": "our DFT code", "values": {"volume": 12.55, "a": 3.077, "c": 24.485}, "vCPU_hours": 0.27, "longest_run": "Our DFT code, PBEsol relaxation (16 atoms, 288 k-points, 6 steps): 21 s on 16 vCPUs (Intel Xeon)"}, {"method": "revPBE", "program": "our DFT code", "values": {"volume": 12.99, "a": 3.113, "c": 24.767}, "vCPU_hours": 0.27, "longest_run": "Our DFT code, revPBE relaxation (16 atoms, 288 k-points, 6 steps): 26 s on 16 vCPUs (Intel Xeon)"}, {"method": "RPBE", "program": "our DFT code", "values": {"volume": 13.04, "a": 3.117, "c": 24.801}, "vCPU_hours": 0.36, "longest_run": "Our DFT code, RPBE relaxation (16 atoms, 288 k-points, 6 steps): 25 s on 16 vCPUs (Intel Xeon)"}, {"method": "PBEsol, at 300 K with vibrations, on the crystal relaxed again in that", "program": "Our DFT code; the learned potential PET-OMAD; the learned potential PET-MAD; the learned potential PET-OMat", "relaxed_again_from": "r²SCAN", "calculation": "quasi-harmonic phonons", "notes": ["Learned potentials only chose its wavevectors and screened its stability."], "values": {"volume": 12.65}, "details": {"volume": "and 12.55 without them"}, "vCPU_hours": 11, "longest_run": "Our DFT code, PBEsol single point (64 atoms, 121 k-points, 527 eV cutoff): 4.0 min on 16 vCPUs (Intel Xeon)"}], "GGAs with dispersion forces": [{"method": "BEEF-vdW", "program": "VASP 6.6.1", "values": {"volume": 12.85, "a": 3.099, "c": 24.718}}, {"method": "optB86b-vdW", "program": "VASP 6.6.1", "values": {"volume": 12.72, "a": 3.089, "c": 24.627}}, {"method": "optB88-vdW", "program": "VASP 6.6.1", "values": {"volume": 12.86, "a": 3.101, "c": 24.696}}, {"method": "PBE+D3", "program": "our DFT code", "values": {"volume": 12.55, "a": 3.078, "c": 24.473}, "vCPU_hours": 0.22, "longest_run": "Our DFT code, PBE+D3 single point (16 atoms, 288 k-points, spin-polarised, light settings): 20 s on 4 vCPUs (AMD EPYC)"}, {"method": "rev-vdW-DF2", "program": "VASP 6.6.1", "values": {"volume": 12.73, "a": 3.09, "c": 24.627}}, {"method": "revPBE+D3", "program": "our DFT code", "values": {"volume": 12.42, "a": 3.066, "c": 24.395}, "vCPU_hours": 0.28, "longest_run": "Our DFT code, revPBE+D3 relaxation (16 atoms, 288 k-points, 7 steps): 27 s on 16 vCPUs (Intel Xeon)"}, {"method": "rVV10", "program": "VASP 6.6.1", "values": {"volume": 13.07, "a": 3.118, "c": 24.842}}, {"method": "vdW-DF-cx", "program": "VASP 6.6.1", "values": {"volume": 12.63, "a": 3.08, "c": 24.583}}, {"method": "vdW-DF2", "program": "VASP 6.6.1", "values": {"volume": 13.48, "a": 3.152, "c": 25.079}}, {"method": "vdW-DF3-opt2", "program": "VASP 6.6.1", "values": {"volume": 12.7, "a": 3.087, "c": 24.615}}], "meta-GGAs": [{"method": "LAK", "program": "VASP 6.6.1", "values": {"volume": 12.92, "a": 3.106, "c": 24.735}}, {"method": "MS2", "program": "VASP 6.6.1", "values": {"volume": 12.56, "a": 3.074, "c": 24.555}}, {"method": "OFR2", "program": "VASP 6.6.1", "values": {"volume": 12.65, "a": 3.082, "c": 24.6}}, {"method": "revTPSS", "program": "VASP 6.6.1", "values": {"volume": 12.59, "a": 3.077, "c": 24.573}}, {"method": "r²SCAN", "program": "our DFT code", "values": {"volume": 12.71, "a": 3.089, "c": 24.614}, "vCPU_hours": 0.58, "longest_run": "Our DFT code, r²SCAN relaxation (16 atoms, 288 k-points, 6 steps): 46 s on 16 vCPUs (Intel Xeon)"}, {"method": "r²SCAN", "program": "VASP 6.6.1", "values": {"volume": 12.7, "a": 3.087, "c": 24.627}}, {"method": "r²SCAN+D3", "program": "our DFT code", "values": {"volume": 12.57, "a": 3.078, "c": 24.522}, "vCPU_hours": 0.62, "longest_run": "Our DFT code, r²SCAN+D3 relaxation (16 atoms, 512 k-points, 6 steps): 70 s on 16 vCPUs (Intel Xeon)"}, {"method": "r²SCAN+D4", "program": "our DFT code", "values": {"volume": 12.65, "a": 3.084, "c": 24.576}, "vCPU_hours": 0.35, "longest_run": "Our DFT code, r²SCAN+D4 single point (16 atoms, 288 k-points, spin-polarised, light settings): 39 s on 4 vCPUs (AMD EPYC)"}, {"method": "r²SCAN+rVV10", "program": "our DFT code", "values": {"volume": 12.64, "a": 3.082, "c": 24.574}, "vCPU_hours": 0.71, "longest_run": "Our DFT code, r²SCAN+rVV10 relaxation (16 atoms, 512 k-points, 6 steps): 57 s on 16 vCPUs (Intel Xeon)"}, {"method": "r²SCAN-L", "program": "VASP 6.6.1", "values": {"volume": 12.8, "a": 3.095, "c": 24.684}}, {"method": "SCAN", "program": "VASP 6.6.1", "values": {"volume": 12.54, "a": 3.072, "c": 24.538}}, {"method": "r²SCAN, at 300 K with vibrations", "program": "Our DFT code; the learned potential PET-OMAD; the learned potential PET-MAD; the learned potential PET-OMat", "structure_from": "r²SCAN", "calculation": "quasi-harmonic phonons", "notes": ["Learned potentials only chose its wavevectors and screened its stability."], "values": {"volume": 12.82}, "details": {"volume": "and 12.71 without them"}, "vCPU_hours": 19, "longest_run": "Our DFT code, r²SCAN single point (64 atoms, 121 k-points): 6.1 min on 16 vCPUs (AMD EPYC)"}], "hybrid functionals": [{"method": "B3LYP", "program": "our DFT code", "values": {"volume": 12.95, "a": 3.111, "c": 24.723}, "vCPU_hours": 2.5, "longest_run": "Our DFT code, B3LYP single point (16 atoms, 64 k-points, spin-polarised): 2.6 min on 16 vCPUs (Intel Xeon)"}, {"method": "HSE06", "program": "our DFT code", "values": {"volume": 12.62, "a": 3.081, "c": 24.566}, "vCPU_hours": 2.5, "longest_run": "Our DFT code, HSE06 relaxation (16 atoms, 64 k-points, 8 steps): 4.4 min on 16 vCPUs (AMD EPYC)"}, {"method": "HSE06+D3", "program": "our DFT code", "values": {"volume": 12.22, "a": 3.049, "c": 24.292}, "vCPU_hours": 2.4, "longest_run": "Our DFT code, HSE06+D3 relaxation (16 atoms, 64 k-points, 8 steps): 3.2 min on 16 vCPUs (AMD EPYC)"}, {"method": "HSEsol", "program": "our DFT code", "values": {"volume": 12.43, "a": 3.065, "c": 24.444}, "vCPU_hours": 2.1, "longest_run": "Our DFT code, HSEsol relaxation (16 atoms, 64 k-points, 6 steps): 3.0 min on 16 vCPUs (Intel Xeon)"}, {"method": "PBE0", "program": "our DFT code", "values": {"volume": 12.62, "a": 3.081, "c": 24.552}, "vCPU_hours": 3.1, "longest_run": "Our DFT code, PBE0 relaxation (16 atoms, 64 k-points, 6 steps): 4.3 min on 16 vCPUs (AMD EPYC)"}, {"method": "r²SCAN0", "program": "our DFT code", "values": {"volume": 12.54, "a": 3.074, "c": 24.526}, "vCPU_hours": 2.9, "longest_run": "Our DFT code, r²SCAN0 relaxation (16 atoms, 64 k-points, 6 steps): 3.4 min on 16 vCPUs (Intel Xeon)"}, {"method": "r²SCANh", "program": "our DFT code", "values": {"volume": 12.64, "a": 3.081, "c": 24.592}, "vCPU_hours": 1.9, "longest_run": "Our DFT code, r²SCANh relaxation (16 atoms, 64 k-points, 7 steps): 2.6 min on 16 vCPUs (AMD EPYC)"}]}, "without_a_value": [{"methods": ["AFQMC on the volume, on r²SCAN in our DFT code"], "why": "Our set-up doesn't run it: AFQMC isn't set up for Ta, for want of an atomic dataset with which its Hartree–Fock and RPA parts are known to be sound."}]}